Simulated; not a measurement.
{"formula": "FrBiMnCl6", "space_group": "P312", "property": "electric field gradients and quadrupole couplings", "method": {"name": "r²SCAN+U+rVV10 (U = 1.7 eV on Mn)", "program": "dft", "known_error": "In our tests on 74 crystals, none a known magnet or with a U, 83 quadrupole couplings lay typically 10% from the measured ones, but small ones can be far off, and in four salts with nearly degenerate d orbitals Fe's Mössbauer splittings were mostly 1.6 to 3 times too large."}, "notes": ["The gradients are for atoms at rest. Vzz is the tensor's principal value of largest size. A coupling is the size of eQVzz/h, for the isotope's tabulated quadrupole moment Q (Stone, IAEA, INDC(NDS)-0833, 2021, and for Bi arXiv:2503.19488). The gradients are calculated with harder PAW data than usual, which can change the gradients at elements other than Bi by about a tenth.", "Spin–orbit coupling is left out, which can move the gradients at and beside Bi. In our tests it moved some heavy elements' by next to nothing, and Bi's in Bi₂Se₃ by over half.", "The gradients are those of the magnetic state, whose order, uneven filling of the orbitals or slight distortion can give a site a gradient or an asymmetry that the structure's symmetry forbids. Where it makes a site's atoms differ, the largest is given. An NQR line leaves out the hyperfine field of that order, which would split it.", "The remaining notes are on the crystal's structure and ground state.", "Nearly all the compounds of Fr from which the hull is built are copies of like elements' compounds, so a missing competing phase is likelier than usual.", "In our tests on five chlorides and bromides, the gap in r²SCAN with a U was up to 1.5 eV too narrow.", "With spin–orbit coupling a gap in r²SCAN+U+rVV10 is usually too narrow, so it needn't be nearer the real one than the gap without.", "r²SCAN+U+rVV10 can choose the wrong magnetic order, or give one to a crystal that really has none."], "caution": "Some of these results are doubtful; see the notes after them.", "values": {"sites": {"Fr": {"Vzz_1e21_V_per_m2": -13.6, "asymmetry": 0.0}, "Bi": {"Vzz_1e21_V_per_m2": 1.41, "asymmetry": 0.0, "Vzz_axis": "along c", "isotope": "209Bi", "quadrupole_coupling_size_MHz": 14.4, "highest_NQR_line_MHz": 2.41}, "Mn": {"Vzz_1e21_V_per_m2": -0.33, "asymmetry": 0.0, "isotope": "55Mn", "quadrupole_coupling_size_MHz": 2.64, "highest_NQR_line_MHz": 0.791}, "Cl": {"Vzz_1e21_V_per_m2": -7.48, "asymmetry": 0.88, "isotope": "35Cl", "quadrupole_coupling_size_MHz": 14.8, "highest_NQR_line_MHz": 8.28}}}, "structure": {"cell": {"a": 6.839, "c": 7.824}, "sites": [["Fr", "1a", 0, 0, 0], ["Bi", "1d", "1/3", "2/3", 0.5], ["Mn", "1f", "2/3", "1/3", 0.5], ["Cl", "6l", 0.3822, 0.0188, 0.3073]], "relaxed_in": "r²SCAN+U+rVV10 (U = 1.7 eV on Mn)", "starting_structure": "a guess, made by putting other elements into another crystal's structure, with its cell estimated from like compounds, by learned potentials and a fit to DFT's volumes"}, "ground_state": {"method": "r²SCAN+U+rVV10", "program": "dft", "energy_above_hull_meV_per_atom": 38, "magnetic_order": "ferromagnetic", "kind_of_order_is_decided_in_this_method": false}, "notes_on_the_results": {"notes": ["By Löwdin's projections, Bi's p orbital along the axis of Vzz holds 0.60 electrons, and the two across it 0.61 each on average. These counts move charge from anions to cations, so they compare only between sites with like neighbours, and to about 0.03 electron. In our tests an imbalance of under 0.2 electron followed the gradient poorly.", "Where the asymmetry is near 1, Vzz's sign and axis say little.", "The remaining notes are on the crystal's structure and ground state.", "The magnetic order is undecided, since the lowest states are too close to rank with confidence.", "The gap depends on the order: in r²SCAN+U+rVV10 and on the same k-points, another state, with opposed spins and no net moment, has a gap that is 0.07 eV wider."]}, "run_times": {"this_property": ["r²SCAN+U+rVV10 single point with electric field gradients (9 atoms, 180 k-points, spin-polarised, 800 eV cutoff): 81 s on 16 vCPUs (Intel Xeon).", "r²SCAN+U+rVV10 single point (9 atoms, 180 k-points, spin-polarised): 52 s on 16 vCPUs (Intel Xeon).", "Together these used 35 vCPU-minutes."]}}